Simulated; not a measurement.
{"formula": "CaAg3Au", "space_group": "I4mm", "property": "Mössbauer parameters", "of": {"nucleus": "197Au"}, "method": {"name": "r²SCAN", "program": "dft", "known_error": "Those of linear gold(I) were 11 to 38% too small, and those of square-planar gold(III) up to 1.9 mm/s off, most of all where the measured one is near zero."}, "notes": ["Spin–orbit coupling is left out, which can move the gradients at and beside Au. In our tests it moved some heavy elements' by next to nothing, and Bi's in Bi₂Se₃ by over half.", "The line was fitted to shifts from −1.47 to +2.45 mm/s, so one outside that range may be further off."], "values": {"sites": {"Au": {"isomer_shift_mm_per_s": null, "quadrupole_splitting_mm_per_s": -3.16, "Vzz_1e21_V_per_m2": -29.8, "asymmetry": 0, "Vzz_axis": "along c (towards a neighbouring Ag)"}}}, "structure": {"cell": {"a": 4.036, "c": 13.188}, "sites": [["Ca", "2a", 0, 0, 0], ["Ag", "2a", 0, 0, 0.3835], ["Ag", "4b", 0, 0.5, 0.2372], ["Au", "2a", 0, 0, 0.5872]], "relaxed_in": "r²SCAN", "starting_structure": "a calculated one from the Alexandria database"}, "ground_state": {"method": "r²SCAN", "program": "dft", "energy_above_hull_meV_per_atom": 79, "magnetic_order": "none"}, "notes_on_the_results": {"notes": ["The parameters are for atoms at rest. Velocities are for the γ ray of 77.3 keV. The splitting has the sign of eQVzz, for the ground level's tabulated quadrupole moment Q of +547 mb (Stone, IAEA, INDC(NDS)-0833, 2021).", "At Au the isomer shift comes out as +5.23 mm/s.", "By Löwdin's projections in the DFT code, Au's d orbitals hold 9.75 electrons, and dxy + dx²−y² − (dxz + dyz)/2 − dz² is +0.01, with z along the axis of Vzz. These counts move charge from anions to cations, so they compare only between sites with like neighbours, and to about 0.03 electron. A positive imbalance makes Vzz more positive, but uneven p orbitals, which aren't counted, often outweigh it.", "The isomer shift is against a source in Pt, from the density at the nucleus by a straight line that is fitted to the measured shifts of 12 sites. It misses those by nearly a fifth of their range, so the shift isn't given as a value."]}, "run_times": {"this_property": ["r²SCAN single point with electric field gradients (5 atoms, 4,000 k-points): 84 s on 4 vCPUs (Intel Xeon).", "r²SCAN single point with electric field gradients on a coarser k-mesh as a check (5 atoms, 1,728 k-points): 74 s on 4 vCPUs (Intel Xeon).", "r²SCAN single point (5 atoms, 800 k-points): 36 s on 4 vCPUs (Intel Xeon).", "Together these used 13 vCPU-minutes."]}}